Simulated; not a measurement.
{"formula": "La2IrGa2", "space_group": "C2/m", "property": "Bader charges", "method": {"name": "r²SCAN, with Bader's analysis of the density", "program": "our DFT code", "known_error": "In our tests on over 100 crystals, our DFT code's and VASP's mean charges of an element differed by 0.01 e in the median, and by about 0.3 e at most, in perchlorates, where our DFT code's match a calculation with all the electrons."}, "notes": ["Sites are numbered by element in the order of the structure's list, and are given only where an element's atoms differ by 0.05 e or more.", "A Bader charge is not an oxidation state: in a salt it's usually smaller, and in an alloy it also counts how the atoms share the space.", "Our own script averages the atoms' charges, and gives any maximum of the density on a bond between two like atoms of a non-metal or metalloid to those atoms.", "Electrons between the atoms, as in an electride, count as an atom's unless the density has a maximum there.", "The values leave out spin–orbit coupling."], "structure": {"cell": {"a": 11.802, "b": 3.986, "c": 11.946, "beta": 117.57}, "sites": [["La", "4i", 0.093, 0, 0.3823], ["La", "4i", 0.2804, 0, 0.8591], ["Ir", "4i", 0.4304, 0, 0.1966], ["Ga", "4i", 0.0297, 0, 0.9128], ["Ga", "4i", 0.38, 0, 0.3882]], "relaxed_in": "r²SCAN", "starting_structure": "a calculated one from the Alexandria database"}, "values": {"mean_charges_e": {"La": 1.39, "Ir": -1.61, "Ga": -0.59}, "charges_of_unlike_sites_e": {"La1": 1.32, "La2": 1.47, "Ga1": -0.33, "Ga2": -0.85}, "mean_basin_volumes_Å3": {"La": 24.2, "Ir": 27.6, "Ga": 24.3}}, "ground_state": {"method": "r²SCAN", "program": "our DFT code", "energy_above_hull_meV_per_atom": 52, "magnetic_order": "none"}, "run_times": {"this_property": ["Our DFT code, r²SCAN single point with Bader charges (10 atoms, 432 k-points): 15 s on 16 vCPUs (AMD EPYC)."]}}